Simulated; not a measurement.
{"material": "amorphous Si₀.₆Ti₀.₄O₁.₂₂N₀.₅₂ on GaN", "family": "amorphous insulators on GaN and silicon carbide", "design": {"channel": "GaN", "host": "Si", "guest": "Ti", "share": 0.4, "nitrogen": 0.3}, "what": "one cell of amorphous Si₀.₆Ti₀.₄O₁.₂₂N₀.₅₂", "formula": "Ti17N22O51Si25", "method": "Quenched from the melt with the learned potential PET-MAD, which also gave the vibrations, and relaxed with its cell in r²SCAN (our DFT code). The gap with vibrations is from one snapshot, so its difference from the gap at rest is noisy. A gap is at Γ. It passes over one filled level for every 20 anions, and up to as many empty ones that are spread over fewer than ten atoms. The optical permittivity is from r²SCAN in VASP.", "check_against_measurements": {"summary": "Barriers for holes were compared with 18 photoemission values from three groups, mostly of simple oxides on GaN. A change of insulator within one group's values was 0.63 eV off, against 1.03 eV for predicting no change, but among the metal oxides alone it was hardly better than predicting no change. Barriers for electrons failed the same check (1.6 eV off, no better than no change), and oxynitrides, the interface's own dipole and the other properties are unchecked.", "properties": {"barrier for holes": {"bar": "missed, with an error in a change of 0.63 eV, where 0.5 was allowed and predicting no change gives 1.03", "least_change_taken_as_resolved": "0.65 eV"}}, "failed": {"barrier for electrons": "an error in a change of 1.63 eV, against a bar of 0.50 and 1.60 for predicting no change"}}, "known_limit": "Against 12 measured cases on GaN and SiC, ten of this method's conduction edges were within about 0.8 eV, as often high as low. MgO's was about 3 eV too low, and that of an oxide of Al and Ti 1.5 eV too high. So a change in the barrier for electrons between insulators was no better than predicting none.", "caveats": ["By our own rule, a cell is partly crystallised if its cations' strongest Bragg peak is over half a perfect crystal's. Glassy ones have 0.15 to 0.4 of it, and some lie between.", "The hybrid's gaps of these glasses can miss those of real films by about 2 eV either way. Silica's is 9.9 eV against a measured 8.9 (Afanas'ev and Stesmans, 2000), and MgO's barriers on GaN are 2.3 eV for holes and 0.1 for electrons, against a measured 1.2 and 2.8 (Supardan and colleagues, 2019)."], "quench_ps": 13.8, "partly_crystallised": false, "density_g_cm3": 2.58, "optical_permittivity_zz": 3.21, "gap_ev": {"r2scan": 2.526, "hse06": 3.52, "dielectric_dependent_pbe0": 4.8, "dielectric_dependent_pbe0_with_vibrations": 4.882}, "cations": {"Si": {"anions_around": 4.0, "median_bond_angstrom": 1.658}, "Ti": {"anions_around": 4.765, "median_bond_angstrom": 1.9}}, "largest_force_left_ev_angstrom": 0.04, "structure_from_learned_potential": {"lattice_angstrom": [[11.952, 0.0, 0.0], [0.0, 11.952, 0.0], [0.0, 0.0, 11.952]], "sites_fractional": [["N", 0.329, 0.1214, 0.3363], ["O", 0.4037, 0.0284, 0.0989], ["O", 0.8031, 0.5057, 0.7425], ["N", 0.4875, 0.5426, 0.241], ["Si", 0.316, 0.9794, 0.3787], ["Si", 0.2058, 0.3508, 0.5014], ["Si", 0.7583, 0.6334, 0.6873], ["Si", 0.622, 0.5573, 0.2978], ["N", 0.1943, 0.2243, 0.5577], ["O", 0.8028, 0.0107, 0.6579], ["O", 0.9711, 0.1227, 0.1951], ["Si", 0.8591, 0.1696, 0.1372], ["O", 0.4379, 0.5807, 0.5696], ["O", 0.7121, 0.1948, 0.8762], ["Si", 0.6665, 0.4516, 0.7443], ["Ti", 0.6475, 0.7829, 0.8869], ["Si", 0.0053, 0.6224, 0.9743], ["O", 0.6047, 0.6025, 0.4273], ["O", 0.6355, 0.0566, 0.4703], ["Si", 0.0674, 0.3887, 0.3004], ["O", 0.4982, 0.7413, 0.9068], ["Si", 0.8056, 0.9312, 0.0647], ["O", 0.1339, 0.9208, 0.8654], ["Si", 0.157, 0.5864, 0.155], ["O", 0.0224, 0.0521, 0.6383], ["N", 0.7091, 0.8507, 0.0063], ["Si", 0.9914, 0.476, 0.5177], ["O", 0.4928, 0.2036, 0.8956], ["O", 0.022, 0.604, 0.4809], ["O", 0.5888, 0.1818, 0.0987], ["N", 0.6228, 0.3221, 0.7123], ["O", 0.8732, 0.8008, 0.4], ["O", 0.4097, 0.7837, 0.1261], ["Si", 0.5615, 0.5393, 0.5381], ["O", 0.9747, 0.5608, 0.8581], ["N", 0.0403, 0.9149, 0.2423], ["N", 0.2807, 0.8958, 0.2649], ["O", 0.6432, 0.4106, 0.0794], ["O", 0.7872, 0.0616, 0.0895], ["Si", 0.342, 0.9105, 0.1325], ["Ti", 0.9554, 0.7352, 0.5098], ["Ti", 0.7241, 0.1402, 0.3649], ["O", 0.2521, 0.7387, 0.5822], ["Ti", 0.8653, 0.2196, 0.8883], ["N", 0.4644, 0.5281, 0.0121], ["O", 0.1475, 0.2921, 0.2441], ["O", 0.9335, 0.9208, 0.003], ["N", 0.0573, 0.7591, 0.9536], ["Ti", 0.9891, 0.795, 0.1225], ["O", 0.7465, 0.2486, 0.4662], ["Ti", 0.2945, 0.267, 0.2735], ["Si", 0.412, 0.4702, 0.1349], ["Ti", 0.6555, 0.9799, 0.6741], ["O", 0.6723, 0.627, 0.9912], ["N", 0.9108, 0.6615, 0.0743], ["O", 0.5703, 0.4046, 0.5128], ["O", 0.0423, 0.0928, 0.4], ["O", 0.6272, 0.9105, 0.7984], ["Ti", 0.4585, 0.1772, 0.0478], ["Si", 0.9866, 0.0334, 0.2953], ["O", 0.936, 0.3781, 0.2701], ["Ti", 0.7562, 0.7047, 0.1063], ["O", 0.8898, 0.2514, 0.0384], ["Si", 0.605, 0.5089, 0.9926], ["O", 0.6051, 0.8726, 0.5692], ["O", 0.2388, 0.467, 0.5692], ["N", 0.8302, 0.8493, 0.1812], ["O", 0.747, 0.717, 0.7891], ["Ti", 0.8125, 0.3681, 0.3599], ["O", 0.8622, 0.4505, 0.4793], ["N", 0.2293, 0.9607, 0.4918], ["N", 0.7751, 0.2289, 0.2391], ["Ti", 0.383, 0.6585, 0.2488], ["Si", 0.1906, 0.8197, 0.9418], ["O", 0.8436, 0.0122, 0.336], ["O", 0.5808, 0.1959, 0.3164], ["Si", 0.1488, 0.831, 0.2747], ["O", 0.6266, 0.46, 0.87], ["N", 0.1271, 0.7239, 0.1822], ["O", 0.9258, 0.0881, 0.8336], ["O", 0.8421, 0.6821, 0.5972], ["Si", 0.9371, 0.4604, 0.7724], ["Si", 0.5998, 0.2103, 0.8066], ["Ti", 0.4016, 0.679, 0.9945], ["Si", 0.1744, 0.8328, 0.5215], ["Si", 0.0036, 0.8795, 0.8888], ["Si", 0.586, 0.9267, 0.4478], ["N", 0.6963, 0.6502, 0.2277], ["N", 0.6387, 0.5616, 0.6548], ["N", 0.4014, 0.324, 0.1498], ["Ti", 0.4716, 0.1252, 0.4046], ["Si", 0.9242, 0.0146, 0.7206], ["O", 0.0519, 0.8273, 0.5835], ["N", 0.3001, 0.5681, 0.1466], ["Ti", 0.6372, 0.3085, 0.195], ["N", 0.6809, 0.4244, 0.3006], ["N", 0.0775, 0.3896, 0.4433], ["O", 0.2998, 0.3532, 0.395], ["O", 0.4685, 0.2069, 0.5316], ["N", 0.9199, 0.3336, 0.8161], ["Si", 0.8006, 0.8761, 0.317], ["O", 0.6679, 0.8801, 0.3491], ["O", 0.2757, 0.7196, 0.9143], ["O", 0.3152, 0.6368, 0.3807], ["O", 0.5886, 0.1199, 0.701], ["Ti", 0.1278, 0.0955, 0.5324], ["O", 0.9341, 0.8865, 0.7759], ["O", 0.1054, 0.5515, 0.0336], ["Ti", 0.6017, 0.268, 0.5646], ["Ti", 0.297, 0.6022, 0.5274], ["O", 0.0013, 0.4734, 0.6534], ["O", 0.2404, 0.8934, 0.0439], ["O", 0.1095, 0.5078, 0.2521], ["O", 0.1352, 0.7801, 0.4], ["N", 0.4562, 0.9612, 0.4082]]}, "structure_after_r2scan": {"lattice_angstrom": [[12.166, -0.037, 0.341], [-0.037, 11.546, -0.002], [0.341, -0.002, 12.104]], "sites_fractional": [["N", 0.3349, 0.1205, 0.3368], ["O", 0.404, 0.0311, 0.0994], ["O", 0.8033, 0.5132, 0.7392], ["N", 0.485, 0.544, 0.241], ["Si", 0.3179, 0.9751, 0.3772], ["Si", 0.2013, 0.351, 0.4968], ["Si", 0.7573, 0.6407, 0.6821], ["Si", 0.6149, 0.5619, 0.2992], ["N", 0.193, 0.2192, 0.551], ["O", 0.8044, 0.9905, 0.6677], ["O", 0.9725, 0.1309, 0.1935], ["Si", 0.8666, 0.1806, 0.1358], ["O", 0.4376, 0.5803, 0.5837], ["O", 0.7091, 0.1923, 0.8761], ["Si", 0.6686, 0.4539, 0.7431], ["Ti", 0.6539, 0.7853, 0.8925], ["Si", 0.0113, 0.6131, 0.9771], ["O", 0.5937, 0.6067, 0.4285], ["O", 0.6237, 0.0644, 0.4771], ["Si", 0.0659, 0.3796, 0.3043], ["O", 0.5059, 0.7402, 0.9102], ["Si", 0.8168, 0.9368, 0.0594], ["O", 0.1464, 0.9207, 0.866], ["Si", 0.1584, 0.5811, 0.1526], ["O", 0.0159, 0.0569, 0.6424], ["N", 0.7233, 0.8547, 0.0028], ["Si", 0.9857, 0.4736, 0.5173], ["O", 0.4957, 0.2054, 0.8995], ["O", 0.0133, 0.603, 0.4705], ["O", 0.5898, 0.1848, 0.1014], ["N", 0.6239, 0.3216, 0.7127], ["O", 0.8671, 0.7951, 0.3864], ["O", 0.4122, 0.7831, 0.1224], ["Si", 0.5607, 0.5411, 0.5442], ["O", 0.9754, 0.5539, 0.8627], ["N", 0.0415, 0.9167, 0.241], ["N", 0.2804, 0.8923, 0.263], ["O", 0.648, 0.4145, 0.0811], ["O", 0.7987, 0.0715, 0.0824], ["Si", 0.3417, 0.9098, 0.1302], ["Ti", 0.9504, 0.7394, 0.4949], ["Ti", 0.7198, 0.1361, 0.3605], ["O", 0.2352, 0.7368, 0.5831], ["Ti", 0.8576, 0.2193, 0.8931], ["N", 0.4704, 0.526, 0.014], ["O", 0.1477, 0.2801, 0.249], ["O", 0.9467, 0.9221, 0.0027], ["N", 0.067, 0.753, 0.9543], ["Ti", 0.9914, 0.7943, 0.1221], ["O", 0.745, 0.2445, 0.4628], ["Ti", 0.2928, 0.2636, 0.2725], ["Si", 0.4138, 0.4687, 0.1359], ["Ti", 0.6554, 0.9706, 0.679], ["O", 0.6776, 0.6317, 0.9917], ["N", 0.9145, 0.6575, 0.0768], ["O", 0.5749, 0.4025, 0.519], ["O", 0.0375, 0.0963, 0.3987], ["O", 0.617, 0.9135, 0.8073], ["Ti", 0.4627, 0.1812, 0.0514], ["Si", 0.9866, 0.0394, 0.2933], ["O", 0.9367, 0.368, 0.2802], ["Ti", 0.7597, 0.7061, 0.1054], ["O", 0.8935, 0.2672, 0.0365], ["Si", 0.6092, 0.5098, 0.9931], ["O", 0.6024, 0.869, 0.5698], ["O", 0.2332, 0.4681, 0.5661], ["N", 0.8338, 0.8544, 0.1759], ["O", 0.7478, 0.7275, 0.7832], ["Ti", 0.8068, 0.3713, 0.3648], ["O", 0.8587, 0.4458, 0.4855], ["N", 0.2234, 0.9597, 0.4859], ["N", 0.7732, 0.2309, 0.2381], ["Ti", 0.3797, 0.6604, 0.2503], ["Si", 0.1991, 0.8173, 0.9421], ["O", 0.8447, 0.016, 0.3338], ["O", 0.5799, 0.198, 0.3188], ["Si", 0.1465, 0.8303, 0.2716], ["O", 0.634, 0.4611, 0.8706], ["N", 0.1259, 0.7224, 0.178], ["O", 0.9141, 0.0812, 0.8388], ["O", 0.8373, 0.6914, 0.5877], ["Si", 0.9321, 0.4623, 0.7699], ["Si", 0.6021, 0.2094, 0.8085], ["Ti", 0.4041, 0.677, 0.9938], ["Si", 0.1648, 0.8295, 0.5155], ["Si", 0.0179, 0.8765, 0.8889], ["Si", 0.5805, 0.9282, 0.4527], ["N", 0.6884, 0.6607, 0.2272], ["N", 0.641, 0.5655, 0.6538], ["N", 0.3988, 0.3194, 0.1487], ["Ti", 0.4681, 0.1298, 0.4103], ["Si", 0.9218, 0.0062, 0.7261], ["O", 0.0394, 0.8335, 0.5719], ["N", 0.3011, 0.5662, 0.15], ["Ti", 0.6417, 0.3096, 0.1971], ["N", 0.6806, 0.4293, 0.3022], ["N", 0.0749, 0.3848, 0.4449], ["O", 0.2962, 0.3577, 0.3887], ["O", 0.4637, 0.2083, 0.5399], ["N", 0.907, 0.3291, 0.8054], ["Si", 0.7988, 0.8775, 0.3111], ["O", 0.6686, 0.8929, 0.3495], ["O", 0.2844, 0.7155, 0.9122], ["O", 0.3246, 0.6436, 0.3895], ["O", 0.5928, 0.1172, 0.7018], ["Ti", 0.1186, 0.092, 0.5283], ["O", 0.9505, 0.8773, 0.7803], ["O", 0.1096, 0.5425, 0.0341], ["Ti", 0.5998, 0.2581, 0.5694], ["Ti", 0.3027, 0.6035, 0.5343], ["O", 0.998, 0.4802, 0.6505], ["O", 0.2461, 0.8923, 0.0427], ["O", 0.1078, 0.5007, 0.25], ["O", 0.1309, 0.7749, 0.3954], ["N", 0.4538, 0.9572, 0.411]]}, "run_times": ["r²SCAN and HSE06 on the channel's crystal in our DFT code (4 atoms): 11 s on 16 vCPUs (Intel Xeon).", "melt, quench and vibrations of the glass with PET-MAD, 6 runs (115 atoms): 2,251 to 2,947 s each on 4 vCPUs (AMD EPYC).", "r²SCAN relaxation of the glass in our DFT code, 6 runs (115 atoms): 205 to 795 s each on 16 vCPUs (AMD EPYC, Intel Xeon).", "levels of the glass in our DFT code, once with HSE06 and twice with dielectric-dependent PBE0, 6 runs (115 atoms): 289 to 1,061 s each on 16 vCPUs (AMD EPYC, Intel Xeon).", "melt and quench of the insulator on the channel with PET-MAD, 10 runs (299 atoms): 1,010 to 1,672 s each on 16 vCPUs (AMD EPYC, Intel Xeon).", "r²SCAN relaxation of the stack in our DFT code, 10 runs (389 atoms): 369 to 965 s each on 16 vCPUs (AMD EPYC, Intel Xeon)."]}